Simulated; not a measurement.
{"formula": "Fe(H2PO4)2·2H2O", "space_group": "P2_1/c", "property": "relaxed structure and formation energy", "method": {"name": "r²SCAN+U+rVV10 (U = 2.5 eV on Fe)", "program": "dft", "known_error": "On oxides and halides with a U in our tests, it missed measured formation enthalpies by 0.03 eV per atom and volumes by 2% on average. Its competing phases and elements may have used any of our builds. Put on one zero, their energies agreed within 0.13 meV per atom in nine of ten, but about one magnetic run in fifty ended in another state."}, "notes": ["A learned potential took the relaxation's first steps, and DFT finished it. No distortion of lower symmetry was looked for, except any that an order of spins or orbitals brings, so the crystal may be unstable against one.", "The hull is built from a list of measured and predicted phases of these elements, in the same method. Most of those were relaxed by a learned potential and then loosely by DFT, which in a few left the potential's cell as it was.", "The energies of the metals with a U, and of O₂, F₂ and Cl₂, each have a shift that is fitted to measured formation enthalpies.", "The formation energy leaves out zero-point energy, which matters with so much hydrogen.", "A label such as H1 counts that element's sites, in the structure's order.", "The formation energy is relative to Fe's fitted energy, H₂ molecules, black P (measured enthalpies usually start from red P or else from white P, which lies higher) and O₂'s fitted energy.", "Our list of phases has no other structure of this formula, so none was compared.", "In our tests on oxides, the gap in r²SCAN with a U missed measured ones by 0.5 eV on average, and was about as often too wide as too narrow.", "r²SCAN+U+rVV10 can choose the wrong magnetic order, or give one to a crystal that really has none."], "caution": "Some of these results are doubtful; see the notes after them.", "values": {"formation_energy_eV_per_atom": -1.622, "energy_above_hull_meV_per_atom": 0, "band_gap_eV": 3.66, "gap_is_direct": true, "least_direct_gap_eV": 3.66, "density_g_per_cm3": 2.53, "volume_Å3_per_atom": 8.93, "magnetic_order": "antiferromagnetic", "kind_of_order_is_decided_in_this_method": true, "net_moment_μB_per_formula_unit": 0.0, "dimensions_of_bonding": 2, "is_polar": false, "nearest_neighbours_Å": {"H–O": 0.99, "P–O": 1.51, "Fe–O": 2.11}, "neighbours": {"Fe": "6 O (2 at 2.11 and 4 at 2.16 Å) [FeO₆ octahedron, angles 86 to 94°]", "H1, H2, H3 and H4": "1 O at 0.99 to 1.02 Å, facing 1 O at 1.53 to 1.69 Å (O–H···O 162 to 172°)", "P": "4 O at 1.51 to 1.58 Å", "O1 and O2": "1 P at 1.51 to 1.52 Å and 1 Fe at 2.11 to 2.16 Å (P–O–Fe 130 to 140°)", "O3 and O4": "1 H at 1.00 to 1.02 Å and 1 P at 1.56 to 1.58 Å", "O5": "2 H at 0.99 Å (103° apart) and 1 Fe at 2.16 Å"}, "lowest_mixture_of_other_formulas": [{"formula": "(H3PO4)2·H2O", "space_group": "P2_1/c", "share_of_atoms": 0.517, "formation_energy_eV_per_atom": -1.584, "structure_is_from": "the Materials Project"}, {"formula": "Fe3(PO4)2·8H2O", "space_group": "C2/m", "share_of_atoms": 0.252, "formation_energy_eV_per_atom": -1.473, "structure_is_from": "the Materials Project"}, {"formula": "Fe2P2O7·2H2O", "space_group": "P2_1/c", "share_of_atoms": 0.231, "formation_energy_eV_per_atom": -1.831, "structure_is_from": "the Materials Project"}], "energy_above_that_mixture_meV_per_atom": -9}, "structure": {"cell": {"a": 5.267, "b": 9.972, "c": 8.634, "beta": 124.17}, "sites": [["Fe", "2a", 0, 0, 0], ["H", "4e", 0.1207, 0.2226, 0.5043], ["H", "4e", 0.3978, 0.5757, 0.3321], ["H", "4e", 0.4067, 0.047, 0.7247], ["H", "4e", 0.4529, 0.61, 0.0988], ["P", "4e", 0.0938, 0.7157, 0.8419], ["O", "4e", 0.0248, 0.17, 0.8544], ["O", "4e", 0.1338, 0.6333, 0.369], ["O", "4e", 0.1386, 0.1675, 0.6092], ["O", "4e", 0.4063, 0.6422, 0.9761], ["O", "4e", 0.4799, 0.0357, 0.2114]], "relaxed_in": "r²SCAN+U+rVV10 (U = 2.5 eV on Fe)", "before_relaxation": {"source": "a calculated one from the Materials Project", "space_group": "P2_1/c", "cell": {"a": 5.405, "b": 10.097, "c": 8.762, "beta": 123.95}, "sites": [["Fe", "2a", 0, 0, 0], ["H", "4e", 0.1183, 0.2227, 0.5092], ["H", "4e", 0.4032, 0.5791, 0.3295], ["H", "4e", 0.4083, 0.0464, 0.7265], ["H", "4e", 0.4408, 0.6075, 0.0917], ["P", "4e", 0.092, 0.7167, 0.8381], ["O", "4e", 0.0212, 0.1743, 0.8576], ["O", "4e", 0.143, 0.634, 0.3722], ["O", "4e", 0.144, 0.1701, 0.6183], ["O", "4e", 0.3907, 0.6379, 0.9679], ["O", "4e", 0.4792, 0.0369, 0.2147]]}}, "notes_on_the_results": {"notes": ["Through its 6 O, Fe shares corners with 4 P. Through its 4 O, P shares corners with 2 Fe.", "The strongest bonds, judged by their lengths, form layers, and the shortest contact between those is H–O at 1.65 Å. Between atoms other than H it is O–O at 2.64 Å.", "The relaxed crystal is itself among the listed phases, one from the Materials Project, and the Materials Project or the COD lists a sample in its space group.", "Occupations of the d shells' natural orbitals, out of 1 for each spin, with U = 2.5 eV on Fe: Fe, majority 1.00 × 4, 0.99 and minority 0.99, 0.10, 0.07, 0.03, 0.02.", "The electrons with a U may settle in several states, and this is the lowest that a search found in this cell.", "The band gap is direct, at the zone-boundary point k = (0, 0.5, 0). The valence bands are as high at Γ, to within 0.01 eV. Here k is in the reciprocal axes of the conventional cell."]}, "run_times": {"relaxation_and_ground_state": ["The learned potential PET-OMat, first guess at the structure, which DFT may not use (42 atoms): 12 s on 4 vCPUs (AMD EPYC).", "r²SCAN+U+rVV10 single point, 15 runs: from 8 s (42 atoms, 36 k-points, light settings) to 28 s (84 atoms, 18 k-points, spin-polarised, light settings) on 16 vCPUs (AMD EPYC), summing to 4.3 min.", "r²SCAN+U+rVV10 search for the lowest filling of the orbitals (42 atoms, 8 k-points, spin-polarised, light settings): 2.2 min on 4 vCPUs (AMD EPYC).", "r²SCAN+U+rVV10 search for the lowest filling of the orbitals (42 atoms, 8 k-points, spin-polarised, light settings): 17 s on 16 vCPUs (AMD EPYC).", "r²SCAN+U+rVV10 relaxation, 3 runs (42 atoms, spin-polarised): from 31 s (108 k-points, 2 steps) to 76 s (36 k-points, 12 steps) on 16 vCPUs (AMD EPYC), summing to 2.7 min.", "r²SCAN+U+rVV10 single point with band energies, 2 runs (42 atoms, 108 k-points, spin-polarised): 41 s (bands at 52 k-points) and 52 s (bands at 107 k-points) on 16 vCPUs (AMD EPYC).", "Together these used 2.5 vCPU-hours."]}}